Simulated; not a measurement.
{"formula": "AcAg2F6", "space_group": "C2/m", "property": "Bader charges", "method": {"name": "r²SCAN, with Bader's analysis of the density", "program": "our DFT code", "known_error": "In our tests on over 100 crystals, our DFT code's and VASP's mean charges of an element differed by 0.01 e in the median, and by about 0.3 e at most, in perchlorates, where our DFT code's match a calculation with all the electrons."}, "notes": ["A Bader charge is not an oxidation state: in a salt it's usually smaller, and in an alloy it also counts how the atoms share the space.", "Our own script averages the atoms' charges, and gives any maximum of the density on a bond between two like atoms of a non-metal or metalloid to those atoms.", "Electrons between the atoms, as in an electride, count as an atom's unless the density has a maximum there.", "The values leave out spin–orbit coupling.", "The remaining notes are on the crystal's structure and ground state.", "Without a U, r²SCAN can turn an insulating oxide or halide with moments into a metal.", "r²SCAN can give a metal moments that are too large, or that the real one lacks, and can choose the wrong order."], "structure": {"cell": {"a": 13.805, "b": 4.573, "c": 4.615, "beta": 104.61}, "sites": [["Ag", "4i", 0.2517, 0, 0.7008], ["Ac", "2a", 0, 0, 0], ["F", "4i", 0.0918, 0, 0.5754], ["F", "4i", 0.2005, 0, 0.1519], ["F", "4i", 0.4118, 0, 0.8511]], "relaxed_in": "r²SCAN", "starting_structure": "a calculated one from the Alexandria database"}, "values": {"mean_charges_e": {"Ag": 1.01, "Ac": 2.53, "F": -0.76}, "mean_basin_volumes_Å3": {"Ag": 16.3, "Ac": 21.0, "F": 14.0}}, "ground_state": {"method": "r²SCAN", "program": "our DFT code", "energy_above_hull_meV_per_atom": 66, "magnetic_order": "ferromagnetic"}, "notes_on_the_results": {"notes": ["The basins leave out 2% of the cell, where the density is under 0.001 electrons per bohr³."]}, "run_times": {"this_property": ["Our DFT code, r²SCAN single point with Bader charges (9 atoms, 768 k-points, spin-polarised): 59 s on 16 vCPUs (Intel Xeon)."]}}